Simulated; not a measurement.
{"formula": "Cs2RbVCl6", "space_group": "Fm-3m", "property": "orbital make-up of the electronic states", "method": {"name": "r²SCAN+U+rVV10 (U = 1 eV on V), with Löwdin's projections of the states", "program": "our DFT code", "known_error": "In our tests on eleven compounds of Cr to Ni, VASP's U, which acts on other orbitals than our DFT code's, gave the d states 1 to 9 points more of the valence edge, in one made the lowest empty state another band's, and moved the d states' centre up by up to 0.4 eV and the anion's p down by up to 0.6 in the five where those were compared, while another choice of orbitals often changes a share by 10 to 60% of itself."}, "notes": ["Our DFT code projects the states on free atoms' orbitals, made orthogonal by Löwdin's method, and our own script averages over energy, so counts and shares are approximate.", "A shell's centre is the mean energy of the middle 80% of its filled states, over all its element's atoms, and its marks are the means around their 10% and 90% points. Its count includes its share of the bonds, so a formally empty shell has one too.", "Energies are from the valence-band top, and states are counted down to −17 eV. A shell may have gaps between its marks, so its centre is a mean and needn't be a level. Weight in a distant band can pull a mark far out, and the centre too.", "The U lowers the filled states of the shell that it acts on and raises the empty ones, so these figures depend on its size.", "The shares of the highest filled and the lowest empty state are means over any states that are degenerate with them. Those within 0.3 eV can differ, since a flatter band nearby can outweigh that state.", "The rest of the states lies in shells that aren't named, such as most elements' outer s, or in no orbital, as between the atoms. Most metals' empty p shells aren't projected on, so their neighbours' counts and shares take in part of that weight.", "The empty d shell of Cs isn't projected on, so the other atoms' shares take in part of that weight.", "These states are calculated without spin–orbit coupling, which would split Cs 5p and Rb 4p.", "The remaining notes are on the crystal's structure and ground state.", "In our tests on five chlorides and bromides, the gap in r²SCAN with a U was up to 1.5 eV too narrow.", "r²SCAN+U+rVV10 can choose the wrong magnetic order, or give one to a crystal that really has none."], "caution": "The crystal's structure or ground state is in some doubt; see the notes after the results.", "values": {"filled_shells": {"Cs 5p": {"electrons_per_atom": 6.0, "centre_eV": -7.12, "lower_mark_eV": -7.2, "upper_mark_eV": -7.1}, "Rb 4p": {"electrons_per_atom": 6.0, "centre_eV": -9.37, "lower_mark_eV": -9.4, "upper_mark_eV": -9.1}, "V 3d": {"electrons_per_atom": 3.4, "centre_eV": -1.83, "lower_mark_eV": -4.6, "upper_mark_eV": 0.0}, "Cl 3p": {"electrons_per_atom": 5.6, "centre_eV": -2.14, "lower_mark_eV": -3.3, "upper_mark_eV": -1.1}}, "shares_within_0.3_eV_of_the_valence_band_top_percent": {"V 3d": 69, "Cl 3p": 29, "the rest": 2}, "shares_within_0.3_eV_of_the_conduction_band_bottom_percent": {"V 3d": 86, "Cl 3p": 12, "the rest": 2}, "shares_of_the_highest_filled_state_percent": {"V 3d": 68, "Cl 3p": 31, "the rest": 1}, "shares_of_the_lowest_empty_state_percent": {"V 3d": 86, "Cl 3p": 11, "the rest": 3}, "other_spins_edge_below_the_valence_band_top_eV": 0.94, "other_spins_edge_above_the_conduction_band_bottom_eV": 1.15, "top_and_bottom_have_opposite_spins": false}, "structure": {"cell": {"a": 10.834}, "sites": [["Cs", "8c", 0.25, 0.25, 0.25], ["Rb", "4a", 0, 0, 0], ["V", "4b", 0.5, 0.5, 0.5], ["Cl", "24e", 0.28, 0, 0]], "relaxed_in": "r²SCAN+U+rVV10 (U = 1 eV on V)", "starting_structure": "a calculated one from the Alexandria database"}, "ground_state": {"method": "r²SCAN+U+rVV10", "program": "our DFT code", "energy_above_hull_meV_per_atom": 15, "magnetic_order": "ferromagnetic", "kind_of_order_is_decided_in_this_method": false}, "notes_on_the_results": {"notes": ["The highest energy at which Cs 5p holds most of the states is −7.02 eV, and the next band begins 2.75 eV above that. The highest energy at which Rb 4p holds most of the states is −9.32 eV, and the next band begins 2.10 eV above that.", "The remaining notes are on the crystal's structure and ground state.", "The magnetic order is undecided, since the lowest states are too close to rank with confidence. The spins lie 7.7 Å or more apart and hardly couple, so they would be paramagnetic at all but the lowest temperatures.", "The gap depends on the order: in r²SCAN+U+rVV10 and on the same k-points, another state, with opposed spins and no net moment, has a gap that is 0.07 eV wider.", "The electrons with a U may settle in several states, and this is the lowest that a search found in this cell."]}, "run_times": {"this_property": ["Our DFT code, r²SCAN+U+rVV10 single point with density of states (10 atoms, 4×4×4 k-mesh, 9×9×9 k-mesh for the density of states, spin-polarised): 17 s on 16 vCPUs (AMD EPYC)."]}}